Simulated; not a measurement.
{"molecule": "Ti(vinyl)(NMe2)3", "what": "How tris(dimethylamido)(vinyl)titanium ionises, takes up an electron and breaks into ions, in the gas", "formula": "C8H21N3Ti", "ligands": {"vinyl": "vinyl", "NMe2": "dimethylamido"}, "about": "Each species is calculated as one molecule in vacuum, in its lowest form found. Molecules are chosen to fill series, and some have never been made.", "series": ["The ions of M(vinyl)(NMe2)3, in the gas", "The ions of Ti(NMe2)3X, in the gas", "The ions of Ti(vinyl)X3, in the gas", "The ions of Ti(vinyl)₄₋ₙ(NMe2)ₙ, in the gas", "Ions by the loss of vinyl from M(vinyl)(NMe2)3, in the gas", "Ions by the loss of X from Ti(NMe2)3X, in the gas", "Ions by the loss of vinyl from Ti(vinyl)X3, in the gas", "Ions by the loss of NMe2 from M(vinyl)(NMe2)3, in the gas", "Ions by the loss of NMe2 from Ti(NMe2)3X, in the gas", "Ions by the loss of X from Ti(vinyl)X3, in the gas"], "method": {"program": "PySCF 2.15.1, with density fitting. Our own code converges most of its orbitals, by direct minimisation, moves the atoms, and does some of its sums in a faster order.", "structures": "Relaxed in ωB97X-D3(BJ) and def2-TZVP (def2-SVP on C and H past 12 atoms), with core potentials beyond Kr, and with diffuse s and p functions for an anion. Differences of its forces gave the harmonic vibrations. Hirshfeld's charges and spins rest on spherical, spin-restricted Hartree–Fock atoms in their ground configurations, with fractional fillings.", "search": "A neutral's shapes, conformers and spins were searched with the learned potential OrbMol-v2, and then with DFT. Each ion was relaxed in its likely spins, first in def2-SVP, from the neutral's structure, from forms that the potential proposed and, with up to 8 atoms, from stretched and bent ones. NMe2⁺ also started with a hydrogen moved on to the radical's N, O or S. An ion is given in the lowest form that any start reached, even if its bonds changed. Other isomers weren't searched for, and may lie lower.", "energies": "Differences of single points on those structures, with all electrons and scalar relativity (X2C), in x2c-TZVPPall with diffuse s, p and d functions (on H, x2c-TZVPall with a diffuse s). Each electronic state is the lowest found in ωB97X-D3(BJ), and the other methods start from it. Open shells are unrestricted, and so is a singlet where that was found to lower it. The main method is ωB97M-V, whose VV10 term is added after convergence, and B2GP-PLYP is a double hybrid. Each species has the spin that is lowest in ωB97M-V, unless all three other functionals put another lower. PBE0, and r²SCAN more so, tend to spread a hole or an extra electron too widely, which makes such ions too stable. An anion counts only if it holds its electron, in ωB97M-V and at its own structure, since the energy of one that doesn't depends on the basis.", "shared_terms": "Every method's value includes the same spin–orbit shift, from two-component X2C with Boettger's screening, in a split-valence basis, with 30% exact and 70% non-collinear Slater exchange, whose spin part is scaled where a transition metal's spin would otherwise change. In tests that scaling itself lowered a state by up to 0.14 eV (2% of an ionisation energy), and which states had it isn't recorded. The shift can also miss much of a degenerate level's lowering, which matters most in small radicals of heavy metals. Adiabatic values and thresholds are for 0 K, with the same unscaled zero-point energies. Vertical ones have none. An affinity is positive where the anion lies below the neutral.", "neutrals_whose_search_was_refined_in_PBE0-D3(BJ)_in_dft": ["Ti(vinyl)(NMe2)3", "Ti(NMe2)3", "C2H3", "NMe2"]}, "checks_against_measurements": ["On 24 measured vertical ionisation energies of transition metals' compounds (d⁰ and d¹⁰ halides and oxides, metallocenes and two carbonyls), ωB97M-V is off by a mean of 0.22 eV (2.3%), which passes the limit of 5% that was set beforehand, as do its trends. It had no case like this one, so this counts as unchecked.", "On 23 measured adiabatic ionisation energies of transition metals' compounds (small oxides, carbonyls, Cp compounds and three monofluorides), ωB97M-V is off by a mean of 0.22 eV (2.9%), which passes the limit of 5% that was set beforehand, as do its trends. It had no case like this one, so this counts as unchecked.", "On 36 measured adiabatic electron affinities of transition metals' compounds (mostly oxides and carbonyls, with only two halides), ωB97M-V is off by a mean of 0.20 eV (9.8%), which passes the limit of 12% that was set beforehand, as do its trends. It had no case like this one, so this counts as unchecked.", "On 14 measured vertical detachment energies (two thirds of them of metal halides' closed-shell anions), ωB97M-V is off by a mean of 0.13 eV (2.7%), but that is too few to judge. It gave no value for 1 more. Its mean signed error is -2.0%, and its largest is 0.22 eV. Its differences between related molecules are 17% off, and 5 of the 5 that are clearly not zero have the right sign. The other methods' mean errors are PBE0-D3(BJ) 11.1% on 14, r²SCAN-D4 15.0% on 14, B2GP-PLYP-D3(BJ) 5.4% on 14, CCSD(T) 1.2% on 14.", "On 16 measured thresholds of dissociative ionisation (of halomethanes, three hydrides and three carbonyls), ωB97M-V is off by a mean of 0.25 eV (2.1%), which passes the limit of 3% that was set beforehand, as do its trends. It had no case like this one, so this counts as unchecked.", "Vertical affinities and the other thresholds have no check of their own."], "check_of_the_search": "120 of these molecules, of up to 25 atoms, were drawn at random and calculated again from other starts, with twice the search. Of 63 main-group ones, 59 kept their ionisation energies and adiabatic affinity within 0.05 eV (about 0.5% of an ionisation energy), and in 1 a value changed by over 0.2 eV or only one search found the ion. Of 57 with a transition metal, 54 kept their ionisation energies and adiabatic affinity within 0.05 eV (about 0.5% of an ionisation energy), and in none a value changed by over 0.2 eV or only one search found the ion.", "check_in_a_second_code": "Psi4 1.11 repeated ωB97M-V's single points for 56 small molecules drawn at random, from its own first guess and with no search for the electronic state. Of 99 adiabatic ionisation energies and affinities, 88 agree within 0.02 eV (about 0.2% of an ionisation energy, or 1% of an affinity), and 9 differ by over 0.1 eV. In 8 of those Psi4's total energies are the higher, as they would be if it stopped in a higher state. The median difference is 0.3 meV. ", "doubts": ["For 53 smaller compounds of Ti(IV), ωB97M-V's adiabatic affinities were a median 0.24 eV (14%) above CCSD(T)'s, its covalent bond energies 0.31 eV (8%) below, and its thresholds of attachment 0.37 eV (15%) below. The double hybrid's medians were within about 0.1 eV.", "Some of these results are doubtful; see the notes after them."], "ionisation": {"vertical_ionisation_energy": {"eV": {"ωB97M-V": 7.9, "PBE0-D3(BJ)": 7.55, "r²SCAN-D4": 7.22, "B2GP-PLYP-D3(BJ)": 7.83}, "agreement": "They agree on its sign, and span 0.68 eV (9% of ωB97M-V's).", "of_which_eV": {"spin–orbit": 0.0}}, "adiabatic_ionisation_energy": {"the_ion_is": "rearranged", "eV": {"ωB97M-V": 7.07, "PBE0-D3(BJ)": 6.9, "r²SCAN-D4": 6.77, "B2GP-PLYP-D3(BJ)": 7.01}, "agreement": "They agree on its sign, and span 0.30 eV (4% of ωB97M-V's).", "of_which_eV": {"zero-point": -0.01, "spin–orbit": 0.0}}, "the_ion's_relaxation_from_the_neutral's_structure_in_ωB97M-V_eV": -0.82, "the_orbital_that_is_emptied_in_ωB97M-V": {"percent_on": {"N 2p": 66, "H 1s": 16, "Ti 3d": 10, "C 2p": 7}, "rms_radius_Å": 1.7, "without_that_electron_it_is_a": "doublet"}, "notes": ["Ti(vinyl)(NMe2)3⁺ has 1 new Ti–C contact at a bonding distance (2.36 Å) and 1 new Ti–H contact at a bonding distance (2.09 Å).", "A spectrum is unlikely to show the adiabatic value, since that form is so unlike the neutral, and a barrier may lie between them.", "In the search's def2-SVP, the lowest form with the neutral's bonds is a doublet 0.1 eV higher, which may not be a minimum."]}, "attachment": {"adiabatic_electron_affinity": {"eV": {"ωB97M-V": 0.62, "PBE0-D3(BJ)": 0.5, "r²SCAN-D4": 0.32, "B2GP-PLYP-D3(BJ)": 0.21}, "agreement": "They agree on its sign, and span 0.41 eV (66% of ωB97M-V's).", "of_which_eV": {"zero-point": 0.17, "spin–orbit": 0.0}}, "anion's_vertical_detachment_energy": {"eV": {"ωB97M-V": 1.17, "PBE0-D3(BJ)": 1.0, "r²SCAN-D4": 0.77, "B2GP-PLYP-D3(BJ)": 0.72}, "agreement": "They agree on its sign, and span 0.45 eV (38% of ωB97M-V's).", "of_which_eV": {"spin–orbit": 0.0}}, "the_extra_electron's_orbital_in_the_relaxed_anion_in_ωB97M-V": {"percent_on": {"Ti 3d": 89, "C 2p": 7}, "rms_radius_Å": 1.3, "without_that_electron_it_is_a": "singlet"}, "notes": ["At the neutral's structure, Ti(vinyl)(NMe2)3⁻ isn't bound in these calculations, so no vertical affinity is given."]}, "breaking": {"a_threshold_is": "The least energy that an electron has to bring, for two parts at rest in their lowest forms. An ion can appear later than that, since no barrier or rate of breaking is calculated, and attachment happens only at the molecule's resonances, which aren't calculated either. A negative threshold means that the step gives out energy. To break a bond into neutrals or an ion pair, an electron usually has to excite the molecule first, which can take several eV more than the energy given. Only the breaks that are listed were calculated, and another, such as one within a ligand or the loss of H2 or HX, may need less.", "breaks": [{"parts": [{"species": "Ti(NMe2)3", "name": "tris(dimethylamido)titanium", "spins": {"Ti(NMe2)3": "doublet", "Ti(NMe2)3⁺": "singlet", "Ti(NMe2)3⁻": "triplet"}, "in_ωB97M-V_eV": {"adiabatic ionisation energy": 5.76, "adiabatic electron affinity": 0.04}}, {"species": "C2H3", "name": "vinyl radical", "spins": {"C2H3": "doublet", "C2H3⁺": "singlet", "C2H3⁻": "singlet"}, "in_ωB97M-V_eV": {"adiabatic ionisation energy": 8.45, "adiabatic electron affinity": 0.7}}], "thresholds": [{"bond dissociation energy at 0 K": "Ti(vinyl)(NMe2)3 → Ti(NMe2)3 + C2H3", "eV": {"ωB97M-V": 3.08, "PBE0-D3(BJ)": 3.07, "r²SCAN-D4": 3.1, "B2GP-PLYP-D3(BJ)": 3.39}, "agreement": "They agree on its sign, and span 0.32 eV (10% of ωB97M-V's).", "of_which_eV": {"zero-point": -0.16, "spin–orbit": 0.0}}, {"dissociative ionisation": "e⁻ + Ti(vinyl)(NMe2)3 → Ti(NMe2)3⁺ + C2H3 + 2 e⁻", "eV": {"ωB97M-V": 8.84, "PBE0-D3(BJ)": 8.67, "r²SCAN-D4": 8.5, "B2GP-PLYP-D3(BJ)": 8.69}, "agreement": "They agree on its sign, and span 0.34 eV (4% of ωB97M-V's).", "of_which_eV": {"zero-point": -0.08, "spin–orbit": 0.0}, "dissociation_energy_of_Ti(vinyl)(NMe2)3⁺_into_these_in_ωB97M-V_eV": 1.77}, {"dissociative ionisation": "e⁻ + Ti(vinyl)(NMe2)3 → Ti(NMe2)3 + C2H3⁺ + 2 e⁻", "eV": {"ωB97M-V": 11.54, "PBE0-D3(BJ)": 11.77, "r²SCAN-D4": 11.86, "B2GP-PLYP-D3(BJ)": 11.97}, "agreement": "They agree on its sign, and span 0.43 eV (4% of ωB97M-V's).", "of_which_eV": {"zero-point": -0.21, "spin–orbit": 0.0}, "dissociation_energy_of_Ti(vinyl)(NMe2)3⁺_into_these_in_ωB97M-V_eV": 4.47}, {"dissociative attachment": "e⁻ + Ti(vinyl)(NMe2)3 → Ti(NMe2)3⁻ + C2H3", "eV": {"ωB97M-V": 3.05, "PBE0-D3(BJ)": 2.99, "r²SCAN-D4": 3.09, "B2GP-PLYP-D3(BJ)": 3.43}, "agreement": "They agree on its sign, and span 0.44 eV (14% of ωB97M-V's).", "of_which_eV": {"zero-point": -0.29, "spin–orbit": 0.0}, "dissociation_energy_of_Ti(vinyl)(NMe2)3⁻_into_these_in_ωB97M-V_eV": 3.67}, {"dissociative attachment": "e⁻ + Ti(vinyl)(NMe2)3 → Ti(NMe2)3 + C2H3⁻", "eV": {"ωB97M-V": 2.38, "PBE0-D3(BJ)": 2.54, "r²SCAN-D4": 2.64, "B2GP-PLYP-D3(BJ)": 2.79}, "agreement": "They agree on its sign, and span 0.41 eV (17% of ωB97M-V's).", "of_which_eV": {"zero-point": -0.18, "spin–orbit": 0.0}, "dissociation_energy_of_Ti(vinyl)(NMe2)3⁻_into_these_in_ωB97M-V_eV": 3.01}, {"ion pair": "e⁻ + Ti(vinyl)(NMe2)3 → Ti(NMe2)3⁺ + C2H3⁻ + e⁻", "eV": {"ωB97M-V": 8.14, "PBE0-D3(BJ)": 8.15, "r²SCAN-D4": 8.04, "B2GP-PLYP-D3(BJ)": 8.09}, "agreement": "They agree on its sign, and span 0.11 eV (1% of ωB97M-V's).", "of_which_eV": {"zero-point": -0.1, "spin–orbit": 0.0}}]}, {"parts": [{"species": "Ti(vinyl)(NMe2)2", "name": "bis(dimethylamido)(vinyl)titanium", "spins": {"Ti(vinyl)(NMe2)2": "doublet", "Ti(vinyl)(NMe2)2⁺": "singlet", "Ti(vinyl)(NMe2)2⁻": "triplet"}, "in_ωB97M-V_eV": {"adiabatic ionisation energy": 5.89, "adiabatic electron affinity, to Ti(vinyl)(NMe2)2⁻ (rearranged)": 0.29}, "notes": ["Ti(vinyl)(NMe2)2 has 1 further Ti–C contact at a bonding distance (2.43 Å) and 1 further Ti–H contact at a bonding distance (2.17 Å).", "Ti(vinyl)(NMe2)2⁻ has 1 stretched or broken Ti–H bond (3.29 Å)."]}, {"species": "NMe2", "name": "dimethylaminyl radical", "spins": {"NMe2": "doublet", "NMe2⁺": "singlet", "NMe2⁻": "singlet"}, "in_ωB97M-V_eV": {"adiabatic ionisation energy, to NMe2⁺ (rearranged)": 5.76, "adiabatic electron affinity": 0.47}, "notes": ["NMe2⁺ has 1 stretched or broken C–H bond (1.97 Å) and 1 new N–H contact at a bonding distance (1.02 Å).", "In the search's def2-SVP, the lowest form with the neutral's bonds is a triplet 3.2 eV higher, which may not be a minimum."]}], "thresholds": [{"bond dissociation energy at 0 K": "Ti(vinyl)(NMe2)3 → Ti(vinyl)(NMe2)2 + NMe2", "eV": {"ωB97M-V": 3.3, "PBE0-D3(BJ)": 3.3, "r²SCAN-D4": 3.35, "B2GP-PLYP-D3(BJ)": 3.71}, "agreement": "They agree on its sign, and span 0.41 eV (12% of ωB97M-V's).", "of_which_eV": {"zero-point": -0.16, "spin–orbit": 0.0}}, {"dissociative ionisation": "e⁻ + Ti(vinyl)(NMe2)3 → Ti(vinyl)(NMe2)2⁺ + NMe2 + 2 e⁻", "eV": {"ωB97M-V": 9.19, "PBE0-D3(BJ)": 9.04, "r²SCAN-D4": 8.95, "B2GP-PLYP-D3(BJ)": 9.18}, "agreement": "They agree on its sign, and span 0.24 eV (3% of ωB97M-V's).", "of_which_eV": {"zero-point": -0.1, "spin–orbit": 0.0}, "dissociation_energy_of_Ti(vinyl)(NMe2)3⁺_into_these_in_ωB97M-V_eV": 2.12}, {"dissociative ionisation": "e⁻ + Ti(vinyl)(NMe2)3 → Ti(vinyl)(NMe2)2 + NMe2⁺ (rearranged) + 2 e⁻", "eV": {"ωB97M-V": 9.05, "PBE0-D3(BJ)": 9.19, "r²SCAN-D4": 9.35, "B2GP-PLYP-D3(BJ)": 9.44}, "agreement": "They agree on its sign, and span 0.39 eV (4% of ωB97M-V's).", "of_which_eV": {"zero-point": -0.01, "spin–orbit": 0.0}, "dissociation_energy_of_Ti(vinyl)(NMe2)3⁺_into_these_in_ωB97M-V_eV": 1.99}, {"dissociative attachment": "e⁻ + Ti(vinyl)(NMe2)3 → Ti(vinyl)(NMe2)2⁻ (rearranged) + NMe2", "eV": {"ωB97M-V": 3.01, "PBE0-D3(BJ)": 2.98, "r²SCAN-D4": 3.08, "B2GP-PLYP-D3(BJ)": 3.52}, "agreement": "They agree on its sign, and span 0.54 eV (18% of ωB97M-V's).", "of_which_eV": {"zero-point": -0.28, "spin–orbit": 0.0}, "dissociation_energy_of_Ti(vinyl)(NMe2)3⁻_into_these_in_ωB97M-V_eV": 3.63}, {"dissociative attachment": "e⁻ + Ti(vinyl)(NMe2)3 → Ti(vinyl)(NMe2)2 + NMe2⁻", "eV": {"ωB97M-V": 2.83, "PBE0-D3(BJ)": 2.9, "r²SCAN-D4": 2.95, "B2GP-PLYP-D3(BJ)": 3.24}, "agreement": "They agree on its sign, and span 0.41 eV (14% of ωB97M-V's).", "of_which_eV": {"zero-point": -0.23, "spin–orbit": 0.0}, "dissociation_energy_of_Ti(vinyl)(NMe2)3⁻_into_these_in_ωB97M-V_eV": 3.45}, {"ion pair": "e⁻ + Ti(vinyl)(NMe2)3 → Ti(vinyl)(NMe2)2⁺ + NMe2⁻ + e⁻", "eV": {"ωB97M-V": 8.72, "PBE0-D3(BJ)": 8.64, "r²SCAN-D4": 8.54, "B2GP-PLYP-D3(BJ)": 8.72}, "agreement": "They agree on its sign, and span 0.18 eV (2% of ωB97M-V's).", "of_which_eV": {"zero-point": -0.18, "spin–orbit": 0.0}}]}], "notes": ["In ωB97M-V the lowest dissociative ionisation here is e⁻ + Ti(vinyl)(NMe2)3 → Ti(NMe2)3⁺ + C2H3 + 2 e⁻, at 8.84 eV. It's the lowest in the other methods too.", "In ωB97M-V the lowest dissociative attachment here is e⁻ + Ti(vinyl)(NMe2)3 → Ti(NMe2)3 + C2H3⁻, at 2.38 eV. It's the lowest in the other methods too."]}, "structures": [{"species": "Ti(vinyl)(NMe2)3", "spin": "singlet", "in_ωB97X-D3(BJ)": {"parts": [{"part": "Ti", "count": 1, "Hirshfeld_charge_e": 0.48}, {"part": "vinyl", "count": 1, "distances_Å": {"Ti–C": 2.106}, "Hirshfeld_charge_e": -0.22}, {"part": "NMe2", "count": 3, "distances_Å": {"Ti–N": 1.877}, "Hirshfeld_charge_e": -0.08}], "angles_degrees": {"C–Ti–N": [108], "N–Ti–N": [111]}, "zero_point_energy_eV": 7.852, "atoms_Å": "Ti 0.000 0.000 0.000; C -2.227 -1.278 1.630; C -1.100 -0.552 1.709; H -2.613 -1.642 0.666; H -2.830 -1.556 2.507; H -0.800 -0.241 2.725; C 2.254 0.544 1.553; N 1.823 -0.212 0.392; C 2.855 -1.034 -0.196; H 2.600 -0.117 2.370; H 3.079 1.242 1.306; H 1.420 1.148 1.952; H 2.458 -1.573 -1.068; H 3.712 -0.422 -0.538; H 3.245 -1.779 0.525; C -0.334 -2.525 -1.146; N -0.528 -1.113 -1.417; C -1.143 -0.836 -2.694; H 0.132 -2.667 -0.155; H -1.294 -3.077 -1.132; H 0.323 -3.001 -1.900; H -2.146 -1.300 -2.775; H -1.253 0.249 -2.835; H -0.531 -1.226 -3.531; C -1.803 2.068 -0.589; N -0.392 1.798 -0.376; C 0.448 2.970 -0.453; H -1.991 2.491 -1.595; H -2.392 1.139 -0.498; H -2.200 2.778 0.161; H 1.500 2.696 -0.286; H 0.162 3.728 0.303; H 0.378 3.452 -1.448"}}, {"species": "Ti(vinyl)(NMe2)3⁺", "spin": "doublet", "⟨S²⟩_in_ωB97M-V": 0.76, "starts_relaxed": {"by the learned potential": 40, "by DFT": 3}, "in_ωB97X-D3(BJ)": {"parts": [{"part": "Ti", "count": 1, "Hirshfeld_charge_e": 0.49, "Hirshfeld_spin": -0.01}, {"part": "vinyl", "count": 1, "distances_Å": {"Ti–C": 2.024}, "Hirshfeld_charge_e": 0.03, "Hirshfeld_spin": 0.01}, {"part": "NMe2", "count": 1, "distances_Å": {"Ti–N": 1.85}, "Hirshfeld_charge_e": 0.04, "Hirshfeld_spin": 0.0}, {"part": "NMe2", "count": 1, "distances_Å": {"Ti–N": 1.848}, "Hirshfeld_charge_e": 0.05, "Hirshfeld_spin": 0.07}, {"part": "NMe2", "count": 1, "distances_Å": {"Ti–N": 2.108}, "Hirshfeld_charge_e": 0.39, "Hirshfeld_spin": 0.92}], "angles_degrees": {"C–Ti–N": [94, 118], "N–Ti–N": [100, 105, 116]}, "zero_point_energy_eV": 7.842, "atoms_Å": "Ti 0.000 0.000 0.000; C 0.394 1.906 1.336; C -0.602 1.880 0.448; H 1.080 1.026 1.471; H 0.677 2.716 2.019; H -1.295 2.712 0.305; C 0.046 -2.620 1.547; N -0.556 -1.371 1.111; C -1.814 -1.062 1.785; H -0.601 -3.479 1.297; H 0.199 -2.616 2.640; H 1.024 -2.768 1.069; H -1.674 -0.954 2.875; H -2.238 -0.114 1.410; H -2.560 -1.856 1.606; C 1.882 -1.557 -1.305; N 1.656 -0.210 -0.794; C 2.734 0.722 -1.080; H 0.999 -2.196 -1.129; H 2.062 -1.538 -2.394; H 2.749 -2.036 -0.818; H 2.895 0.813 -2.169; H 3.679 0.377 -0.626; H 2.496 1.717 -0.682; C -2.356 -1.051 -1.850; N -1.237 -0.158 -1.700; C -1.008 0.733 -2.809; H -2.367 -1.503 -2.857; H -2.334 -1.832 -1.080; H -3.291 -0.469 -1.746; H -0.236 1.472 -2.562; H -1.945 1.245 -3.092; H -0.678 0.143 -3.685"}}, {"species": "Ti(vinyl)(NMe2)3⁻", "spin": "doublet", "⟨S²⟩_in_ωB97M-V": 0.75, "starts_relaxed": {"by the learned potential": 40, "by DFT": 3}, "in_ωB97X-D3(BJ)": {"parts": [{"part": "Ti", "count": 1, "Hirshfeld_charge_e": 0.42, "Hirshfeld_spin": 0.86}, {"part": "vinyl", "count": 1, "distances_Å": {"Ti–C": 2.169}, "Hirshfeld_charge_e": -0.41, "Hirshfeld_spin": 0.06}, {"part": "NMe2", "count": 2, "distances_Å": {"Ti–N": 1.987}, "Hirshfeld_charge_e": -0.34, "Hirshfeld_spin": 0.03}, {"part": "NMe2", "count": 1, "distances_Å": {"Ti–N": 1.971}, "Hirshfeld_charge_e": -0.32, "Hirshfeld_spin": 0.02}], "angles_degrees": {"C–Ti–N": [107, 110], "N–Ti–N": [109, 111]}, "zero_point_energy_eV": 7.683, "atoms_Å": "Ti 0.000 0.000 0.000; C -1.746 0.582 2.551; C -0.963 -0.319 1.917; H -2.228 0.403 3.528; H -1.948 1.571 2.111; H -0.851 -1.269 2.481; C 2.635 -0.997 1.128; N 1.973 -0.111 0.210; C 2.887 0.462 -0.741; H 3.161 -1.841 0.619; H 3.406 -0.477 1.744; H 1.906 -1.436 1.831; H 2.347 1.120 -1.444; H 3.679 1.081 -0.256; H 3.422 -0.306 -1.350; C -0.973 -2.700 -0.979; N -0.652 -1.340 -1.314; C -0.561 -1.143 -2.735; H -1.012 -2.826 0.117; H -1.966 -3.018 -1.376; H -0.230 -3.435 -1.374; H -1.523 -1.354 -3.261; H -0.292 -0.096 -2.961; H 0.206 -1.794 -3.219; C -1.720 2.106 -1.294; N -0.491 1.810 -0.607; C 0.198 3.001 -0.185; H -1.558 2.700 -2.225; H -2.230 1.172 -1.582; H -2.432 2.694 -0.668; H 1.122 2.735 0.355; H -0.416 3.634 0.498; H 0.487 3.655 -1.042"}}], "notes_on_the_results": {"doubts": ["The singlet of Ti(NMe2)3⁻ lies too close to its triplet to be sure of its spin."]}, "run_times": ["ωB97X-D3(BJ) relaxations of a neutral species, with its vibrations, and its single points in four functionals and with spin–orbit coupling, and its ions at that structure, its Hartree–Fock orbitals and its dipole in small fields, in PySCF, 2 runs (28 to 33 atoms): 2,266 to 2,725 s each on 16 vCPUs (AMD EPYC).", "search over the ions' shapes, conformers and spins, with the learned potential OrbMol-v2, 5 runs (5 to 33 atoms): 47 to 372 s each on 4 vCPUs (AMD EPYC).", "ωB97X-D3(BJ) relaxations of a cation, with its vibrations, and its single points in four functionals and with spin–orbit coupling, in PySCF, 2 runs (28 to 33 atoms): 1,935 to 3,955 s each on 16 vCPUs (AMD EPYC).", "ωB97X-D3(BJ) relaxations of an anion, with its vibrations, and its single points in four functionals and with spin–orbit coupling, in PySCF, 2 runs (28 to 33 atoms): 4,022 to 4,693 s each on 16 vCPUs (AMD EPYC, Intel Xeon).", "ωB97X-D3(BJ) relaxations of a neutral species, with its vibrations, and its single points in four functionals and with spin–orbit coupling, and its ions at that structure, its Hartree–Fock orbitals and its dipole in small fields, in PySCF, 2 runs (5 to 9 atoms): 86 to 333 s each on 4 vCPUs (AMD EPYC).", "ωB97X-D3(BJ) relaxations of a cation, with its vibrations, and its single points in four functionals and with spin–orbit coupling, in PySCF, 2 runs (5 to 9 atoms): 48 to 185 s each on 4 vCPUs (AMD EPYC, Intel Xeon).", "ωB97X-D3(BJ) relaxations of an anion, with its vibrations, and its single points in four functionals and with spin–orbit coupling, in PySCF, 2 runs (5 to 9 atoms): 56 to 236 s each on 4 vCPUs (AMD EPYC).", "search over shapes, conformers and spins, with the learned potential OrbMol-v2 (24 atoms): 135 s on 4 vCPUs (AMD EPYC).", "ωB97X-D3(BJ) relaxations of a neutral species, with its vibrations, and its single points in four functionals and with spin–orbit coupling, and its ions at that structure, its Hartree–Fock orbitals and its dipole in small fields, in PySCF (24 atoms): 2,571 s on 8 vCPUs (AMD EPYC).", "ωB97X-D3(BJ) relaxations of a cation, with its vibrations, and its single points in four functionals and with spin–orbit coupling, in PySCF (24 atoms): 1,868 s on 8 vCPUs (AMD EPYC).", "ωB97X-D3(BJ) relaxations of an anion, with its vibrations, and its single points in four functionals and with spin–orbit coupling, in PySCF (24 atoms): 5,497 s on 8 vCPUs (Intel Xeon)."]}